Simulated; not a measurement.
{"formula": "CuGaS2", "space_group": "I-42d", "property": "Bader charges", "method": {"name": "r²SCAN, with Bader's analysis of the density", "program": "our DFT code", "known_error": "In our tests on over 100 crystals, our DFT code's and VASP's mean charges of an element differed by 0.01 e in the median, and by about 0.3 e at most, in perchlorates, where our DFT code's match a calculation with all the electrons."}, "notes": ["A Bader charge is not an oxidation state: in a salt it's usually smaller, and in an alloy it also counts how the atoms share the space.", "Our own script averages the atoms' charges, and gives any maximum of the density on a bond between two like atoms of a non-metal or metalloid to those atoms.", "The remaining notes are on the crystal's structure and ground state.", "r²SCAN puts Cu's and Ag's filled d levels too high, so such a compound's gap is typically 0.6 to 1.1 eV too narrow, and can close."], "values": {"mean_charges_e": {"Cu": 0.53, "Ga": 1.3, "S": -0.92}, "mean_basin_volumes_Å3": {"Cu": 13.8, "Ga": 12.5, "S": 24.1}}, "structure": {"cell": {"a": 5.319, "c": 10.513}, "sites": [["Cu", "4a", 0, 0, 0], ["Ga", "4b", 0, 0, 0.5], ["S", "8d", 0.2501, 0.25, 0.125]], "relaxed_in": "r²SCAN", "starting_structure": "a measured one from the Crystallography Open Database"}, "ground_state": {"method": "r²SCAN", "program": "our DFT code", "energy_above_hull_meV_per_atom": 0, "magnetic_order": "none"}, "run_times": {"this_property": ["Our DFT code, r²SCAN single point with Bader charges (8 atoms, 245 k-points): 14 s on 4 vCPUs (Intel Xeon)."]}}